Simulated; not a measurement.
{"formula": "Pd8BiP2", "space_group": "C2/m", "property": "optical response and colour of a metal", "method": {"name": "r²SCAN", "program": "dft", "known_error": "In our tests on 21 metals, its reflectance near 633 nm missed the measured one by 4 percentage points in the median, but by 19 to 28 in copper, TiN and AuAl₂, and in an earlier test by 38 in VN."}, "notes": ["The spectrum is that of independent particles, without local fields or spin–orbit coupling. The free electrons' damping isn't calculated, but taken as 0.1 eV. The transitions between bands are smeared by 0.1 eV, and their lifetimes, which would smooth peaks and dips, are left out.", "A reflectance is a flat surface's at normal incidence, and the colour is that of its mirror reflection in daylight. They and ε are means over polarisations. The film is free-standing and has that mean ε, and the sunlight is AM1.5G. The sphere is far smaller than the wavelength, and a value for a range is a mean over photon energy.", "The lowest plasmon is taken as the first energy at which ε₁ rises through zero with an ε₂ under 2, or under 5 if that zero is sharp. The strongest peak of energy loss can lie far higher. Over 8 eV ε₁ often grazes zero, so the plasmon can be many eV wide, and another zero could have counted. Its energy hasn't been tested against measurement."], "structure": {"cell": {"a": 7.406, "b": 10.892, "c": 4.443, "beta": 104.02}, "sites": [["Pd", "4g", 0, 0.254, 0], ["Pd", "4i", 0.3888, 0, 0.198], ["Pd", "8j", 0.1967, 0.1349, 0.5944], ["Bi", "2a", 0, 0, 0], ["P", "4h", 0, 0.3226, 0.5]], "relaxed_in": "r²SCAN", "starting_structure": "a calculated one from the Alexandria database"}, "values": {"unscreened_plasma_energy_of_free_electrons_eV": 3.99, "least_unscreened_plasma_energy_over_polarisations_eV": 3.32, "polarisation_of_plasmon_and_onset": "in the direction in which the crystal conducts best", "lowest_plasmon_eV": 16.82, "interband_onset_eV": null, "reflectance_percent": {"450 nm": 45, "550 nm": 53, "633 nm": 53, "650 nm": 54}, "permittivity_at_633_nm": {"ε1": -2.5, "ε2": 16}, "interband_ε2": {"0.5 eV": 72, "0.75 eV": 46, "1 eV": 39, "1.25 eV": 28, "1.5 eV": 22, "2 eV": 16, "3 eV": 10, "5 eV": 6.7}, "plasmonic_quality_−ε1/ε2_at_633_nm": 0.15, "colour_CIELAB": {"L*": 78, "a*": -2, "b*": 7, "C*": 7}, "sunlight_absorbed_by_an_opaque_piece_percent": 41, "daylight_through_a_10_nm_film_percent": 29, "width_of_hyperbolic_range_eV": 0.0, "absorption_of_a_small_sphere_in_water_um2_per_um3": {"400 to 700 nm": 20, "700 to 1350 nm": 5.7}, "mean_interband_ε2_from_800_to_2500_nm": 38}, "ground_state": {"method": "r²SCAN", "program": "dft", "energy_above_hull_meV_per_atom": 18, "magnetic_order": "none"}, "notes_on_the_results": {"notes": ["The free electrons' plasma energy is 3.99 eV (4.3 at 35° from c, 4.3 along b and 3.3 at 49° from a). The plasmon is given for light polarised in the direction in which the crystal conducts best. That polarisation's ε₁ first rises through zero at 2.64 eV, but with an ε₂ of 12 that is too damped to count as a plasmon. The lowest zero that is sharp, or has little loss, is the plasmon at 16.82 eV.", "For light polarised in the direction in which the crystal conducts best, the ε₂ of the transitions between bands is already over 1 at 0.3 eV, the lowest energy that is looked at, so no onset is given. A clear window, in which it stays under 1 just above the plasmon, is looked for only where the plasmon lies under 5 eV.", "At 633 nm, depending on the polarisation, the reflectance runs from 50 to 56%, a contrast of 6 points.", "The absorption of a small sphere of it in water has no strong, clear peak between 0.5 and 5 eV, but rises to 64 μm² per μm³ by 5 eV. The sphere's plasmon needs ε₁ near −3.5 and a small ε₂.", "From 3.22 eV to 4.18 eV, ε₁ is negative for one polarisation and positive for another, and that is the widest of several such stretches. But to count as hyperbolic it has to be larger in size than ε₂ in both, and no such range is 0.05 eV wide. Within that stretch it comes nearest at 3.48 eV, where ε is −0.87 + 11i at 13° from c and 0.89 + 9.6i at 27° from a."]}, "run_times": {"this_property": ["r²SCAN single point with independent-particle optics (11 atoms, 360 k-points, 180-point k-mesh for the optics, 180 bands, k·p interpolation between the k-points): 57 s on 16 vCPUs (AMD EPYC)."]}}